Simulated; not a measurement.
{"formula": "C30H24CoN4O8", "space_group": "P-1", "property": "band gap and magnetic moments under pressure", "method": {"name": "r²SCAN+rVV10, from cells of slightly less and more volume with the shape and atoms relaxed, at 0 K", "program": "dft", "known_error": "In our tests of r²SCAN on nine mostly stiff crystals without moments, the gap's dE/d ln V was on average 1.0 eV from the measured one and its dE/dP 7 meV per GPa, though a soft crystal's error per GPa can be many times that, and those tests say nothing of a magnet's slopes."}, "notes": ["Its molecules, chains or layers are only weakly bound to one another, so the modulus, and any slope per GPa, is rough.", "The remaining notes are on the crystal's structure and ground state.", "Without a U, the gap in r²SCAN+rVV10 of a compound with moments on an open d shell can be several times too narrow.", "r²SCAN+rVV10 can choose the wrong magnetic order, or give one to a crystal that really has none."], "caution": "Some of these results are doubtful; see the notes after them.", "values": {"gap_slope_with_pressure_meV_per_GPa": -29.1, "gap_slope_with_log_volume_eV": 0.41, "least_direct_gap_slope_with_log_volume_eV": 0.33, "log_moment_slope_with_log_volume": null, "hydrostatic_bulk_modulus_GPa": 14.0}, "structure": {"cell": {"a": 8.252, "b": 9.606, "c": 9.555, "alpha": 107.48, "beta": 103.76, "gamma": 109.13}, "sites": [["N", "2i", 0.007, 0.821, 0.8104], ["N", "2i", 0.186, 0.9249, 0.4713], ["H", "2i", 0.0677, 0.7364, 0.1685], ["H", "2i", 0.0671, 0.9221, 0.4034], ["H", "2i", 0.1649, 0.1508, 0.3629], ["H", "2i", 0.1765, 0.1652, 0.8556], ["H", "2i", 0.1812, 0.3705, 0.5842], ["H", "2i", 0.1812, 0.7743, 0.9639], ["H", "2i", 0.1886, 0.5541, 0.7577], ["H", "2i", 0.1755, 0.5301, 0.0579], ["H", "2i", 0.2803, 0.2312, 0.0412], ["H", "2i", 0.4119, 0.4898, 0.2351], ["H", "2i", 0.4482, 0.0857, 0.8563], ["H", "2i", 0.4613, 0.3476, 0.4774], ["Co", "1a", 0, 0, 0], ["C", "2i", 0.0012, 0.5664, 0.5644], ["C", "2i", 0.0906, 0.2211, 0.3414], ["C", "2i", 0.0984, 0.3457, 0.4656], ["C", "2i", 0.1026, 0.7374, 0.8403], ["C", "2i", 0.1041, 0.6123, 0.723], ["C", "2i", 0.1713, 0.7177, 0.2447], ["C", "2i", 0.2331, 0.6044, 0.1841], ["C", "2i", 0.25, 0.0219, 0.6282], ["C", "2i", 0.2463, 0.8123, 0.4078], ["C", "2i", 0.3671, 0.5812, 0.2836], ["C", "2i", 0.3823, 0.7918, 0.5101], ["C", "2i", 0.3942, 0.007, 0.7316], ["C", "2i", 0.4037, 0.1281, 0.2111], ["C", "2i", 0.4391, 0.6729, 0.4444], ["C", "2i", 0.4546, 0.8934, 0.6756], ["O", "2i", 0.1579, 0.1916, 0.9572], ["O", "2i", 0.1786, 0.1159, 0.674], ["O", "2i", 0.2399, 0.0197, 0.1555], ["O", "2i", 0.4595, 0.2504, 0.1826]], "relaxed_in": "r²SCAN+rVV10", "starting_structure": "a measured one from the Crystallography Open Database"}, "ground_state": {"method": "r²SCAN+rVV10", "program": "dft", "energy_above_hull_meV_per_atom": 169, "band_gap_eV": 1.52, "magnetic_order": "ferromagnetic", "kind_of_order_is_decided_in_this_method": false}, "notes_on_the_results": {"notes": ["With 2% less and more volume (steps of 0.02 in ln V), and the shape and atoms relaxed, in the same magnetic order, the pressure changes by +0.31 and −0.25 GPa, which is a bulk modulus of 14.0 GPa. Each 1% of volume changes a by 0.14%, b by 0.38% and c by 0.60%, and the angles too.", "The r²SCAN+rVV10 gap changes by −9 meV when squeezed and by +7 meV when stretched, so dE/d ln V is 0.41 eV and dE/dP is −29.1 meV per GPa.", "The least direct gap changes by −7 meV when squeezed and by +6 meV when stretched, so its dE/d ln V is 0.33 eV and its dE/dP is −23.7 meV per GPa.", "The moments are too weak for a slope, at 0.048 μB per atom. From the squeezed cell to the stretched one, the integral of the spin density's size is 0.048, 0.048 and 0.048 μB per atom.", "A slope of under 1 eV in the volume is within the method's error, so even its sign is unsure.", "The remaining notes are on the crystal's structure and ground state.", "Its volume ends 5% smaller than in the measured structure from which it began. The calculation leaves out thermal and zero-point expansion.", "The magnetic order is undecided, since the lowest states are too close to rank with confidence. The spins lie 8.3 Å or more apart and hardly couple, so they would be paramagnetic at all but the lowest temperatures.", "The gap depends on the order: in r²SCAN+rVV10 and on the same k-points, another state, with opposed spins and no net moment, has a gap that is 0.06 eV wider."]}, "run_times": {"this_property": ["r²SCAN+rVV10 relaxation in a fixed cell, 11 runs (67 atoms, 80 k-points, spin-polarised): from 1.9 min (1 step) to 6.8 min (8 steps) on 16 vCPUs (AMD EPYC), summing to 56 min.", "r²SCAN+rVV10 single point with band energies, 3 runs (67 atoms, 80 k-points, bands at 66 k-points, spin-polarised): 2.0 to 2.5 min each on 16 vCPUs (AMD EPYC), summing to 6.5 min.", "Together these used 17 vCPU-hours."]}}